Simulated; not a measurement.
{"formula": "La2AgGaS5", "space_group": "Cmc2_1", "property": "Seebeck coefficient against doping and temperature", "of": {"carriers": "holes"}, "method": {"name": "Boltzmann equation at a constant relaxation time, on r²SCAN's bands with spin–orbit coupling", "program": "The DFT code and BoltzTraP2 26.3.1", "known_error": "In our only tests with gaps over 1 eV in r²SCAN, on three oxides and TiCoSb, whose gaps reach 2.2 eV, it fell short of all 14 measured coefficients, typically by a third. Our checks add no k-points between the lines that a note describes, so a value can occasionally be off by several times what they show, above all where many bands cross near an edge, as in a supercell."}, "notes": ["Each mass is that of one parabolic band with as many holes and the same conductivity or Seebeck coefficient.", "The values without an axis are for grains of all orientations side by side.", "While one sign of carrier conducts, the coefficient depends on how the relaxation time changes with energy, and not on its length. The second set of values has scattering in proportion to the density of states, which in doped crystals missed measurements by more, nearly always falling short, and sometimes had the wrong sign.", "Doping only moves the Fermi level in the static crystal's bands, which is crude at 10²¹ per cm³. Phonon drag and polarons are left out, and whether the crystal can be so doped or so heated isn't calculated.", "The remaining notes are on the crystal's structure and ground state.", "r²SCAN puts Cu's and Ag's filled d levels too high, so such a compound's gap is typically 0.6 to 1.1 eV too narrow, and can close."], "caution": "Some of these results are doubtful; see the notes after them.", "values": {"net_doping_per_cm3": [1e+18, 1e+19, 1e+20, 1e+21], "seebeck_coefficient_microvolt_per_K": {"300 K": [714, 516, 321, 143], "600 K": [796, 598, 400, 206], "900 K": [799, 634, 436, 239]}, "seebeck_coefficient_with_scattering_by_density_of_states_microvolt_per_K": {"300 K": [635, 437, 243, 82], "600 K": [752, 553, 357, 175], "900 K": [493, 617, 424, 235]}, "seebeck_coefficient_by_axis_microvolt_per_K": {"a": {"300 K": [695, 497, 302, 134], "600 K": [791, 592, 395, 204], "900 K": [731, 630, 432, 236]}, "b": {"300 K": [756, 557, 358, 159], "600 K": [815, 617, 418, 221], "900 K": [853, 655, 457, 260]}, "c": {"300 K": [704, 506, 311, 137], "600 K": [786, 587, 390, null], "900 K": [null, null, null, null]}}, "conductivity_over_relaxation_time_1e18_per_ohm_m_s": {"300 K": [0.0091, 0.091, 0.89, 7.3], "600 K": [0.0059, 0.059, 0.59, 5.3], "900 K": [0.0048, 0.047, 0.46, 4.4]}, "conductivity_over_relaxation_time_by_axis_1e18_per_ohm_m_s": {"a": {"300 K": [0.0085, 0.084, 0.81, 6.0], "600 K": [0.005, 0.05, 0.49, 4.4], "900 K": [0.004, 0.038, 0.38, 3.6]}, "b": {"300 K": [0.0071, 0.071, 0.71, 7.0], "600 K": [0.0057, 0.057, 0.56, 5.3], "900 K": [0.0049, 0.049, 0.49, 4.7]}, "c": {"300 K": [0.012, 0.12, 1.1, 9.0], "600 K": [0.0071, 0.071, 0.7, null], "900 K": [null, null, null, null]}}, "undoped_seebeck_coefficient_microvolt_per_K": {"900 K": -677}, "undoped_seebeck_coefficient_with_scattering_by_density_of_states_microvolt_per_K": {"900 K": -857}, "undoped_seebeck_coefficient_by_axis_microvolt_per_K": {"a": {"900 K": -823}, "b": {"900 K": 769}, "c": {"900 K": null}}, "undoped_conductivity_over_relaxation_time_1e18_per_ohm_m_s": {"900 K": 0.0019}, "undoped_conductivity_over_relaxation_time_by_axis_1e18_per_ohm_m_s": {"a": {"900 K": 0.0045}, "b": {"900 K": 0.00028}, "c": {"900 K": null}}, "undoped_carriers_of_each_sign_per_cm3": {"900 K": 4.7e+16}, "fermi_level_below_the_valence_band_top_eV": {"300 K": [-0.15, -0.09, -0.03, 0.04], "600 K": [-0.37, -0.25, -0.13, 0.0], "900 K": [-0.6, -0.43, -0.25, -0.06]}, "conductivity_mass_in_electron_masses": {"300 K": [3.1, 3.1, 3.2, 3.8], "600 K": [4.8, 4.8, 4.8, 5.3], "900 K": [6.0, 6.0, 6.1, 6.5]}, "seebeck_mass_in_electron_masses": {"300 K": [5.5, 5.5, 5.6, 5.7], "600 K": [5.2, 5.2, 5.2, 5.1], "900 K": [4.6, 4.6, 4.6, 4.5]}, "highest_power_factor_over_relaxation_time_1e10_W_per_m_K2_s": {"300 K": 15, "600 K": 23, "900 K": 25}, "doping_at_that_power_factor_per_cm3": {"300 K": 7e+20, "600 K": 1e+21, "900 K": 1e+21}, "seebeck_coefficient_at_that_power_factor_microvolt_per_K": {"300 K": 168, "600 K": 206, "900 K": 239}, "gap_of_these_bands_eV": 1.49}, "structure": {"cell": {"a": 3.954, "b": 17.635, "c": 11.471}, "sites": [["Ag", "4a", 0, 0.2261, 0], ["La", "4a", 0, 0.1215, 0.34], ["La", "4a", 0, 0.128, 0.7231], ["Ga", "4a", 0, 0.4341, 0.5735], ["S", "4a", 0, 0.0409, 0.9701], ["S", "4a", 0, 0.2916, 0.3473], ["S", "4a", 0, 0.3194, 0.6642], ["S", "4a", 0, 0.3674, 0.0266], ["S", "4a", 0, 0.4982, 0.7475]], "relaxed_in": "r²SCAN", "starting_structure": "a calculated one from the Alexandria database"}, "ground_state": {"method": "r²SCAN", "program": "dft", "energy_above_hull_meV_per_atom": 42, "magnetic_order": "none"}, "notes_on_the_results": {"notes": ["The undoped crystal's own electrons and holes change the coefficient by 10 μV/K or more up to 10¹⁸ per cm³ at 900 K, and the second set's often at heavier doping and lower temperature too. Those values hang on the gap, and on giving electrons and holes the same relaxation time. r²SCAN usually makes a gap too narrow. HSE06 gives these bands a gap of 2.11 eV.", "The bands have a gap of 1.49 eV, against a gap of 1.51 eV without spin–orbit coupling. r²SCAN puts empty f bands too low and filled ones too high, so these results would be unreliable if the narrow f bands of La lay near a band edge, which this calculation doesn't tell.", "Within 0.3 eV of their top, the valence bands have maxima at a point near k = (0.23, 0, 0) (2 valleys, in one spin–orbit branch), at the zone-boundary point k = (0, 1, 0.5) (one valley, shared by 2 bands, 0.02 eV lower), at a point near k = (0.23, 0, 0) (2 valleys, in one spin–orbit branch, 0.04 eV lower), at the zone-boundary point k = (0.5, 0.5, 0.5) (one valley, 0.11 eV lower) and further off at other points. Here k is in the reciprocal axes of the conventional cell. Valleys with a barrier of under 15 meV between them count as one. Where the coupling parts the spins, a valley that is named for a point may lie beside it. Where two bands cross, the interpolation can make the crossing look like a valley.", "The sums count the calculated bands' states within 1.2 eV of the band edges, with BoltzTraP2's limit on the Fermi function's argument (fd._FD_XMAX) set to 60. For the second set, our script finds the mean squared velocity at each energy in bins of 0.005 meV, on up to eight randomly shifted k-meshes.", "BoltzTraP2 interpolated the bands from 335 k-points that symmetry leaves distinct, and misses further points near the edges by about 1 meV. The crystal's lattice planes lie up to 11.5 Å apart, so each k-point near a band edge was put on a line of 12 across the zone, at right angles to those planes. As a check, the sums were repeated with lines of half as many, and with a Fourier series that is smoother from one line to the next, each time with other random shifts. That changes the given tables of Seebeck coefficients and conductivities by 5% or less, with a coefficient's size taken as at least 86 μV/K and at most 500. Any that it changes by over 5%, or doesn't give, is null, as is an axis's coefficient wherever its conductivity is. So is any mass or power factor that rests on one, or itself changes by over 10%, or whose best doping isn't settled.", "The undoped values hang on the gap, and the coefficient above all on the assumption that electrons and holes have the same relaxation time. At 900 K they hold only for a perfect crystal, since a real one's defects can outnumber so few carriers. At 300 and 600 K so few carriers cross the gap that they aren't given.", "The highest power factor is sought among the dopings of 10¹⁷ to 10²¹ per cm³ that give the coefficient the carriers' own sign, and leave the Fermi level within 0.5 eV of the gap. At 600 and 900 K it is still rising at one of those limits."]}, "run_times": {"this_property": ["r²SCAN+SOC single point with band energies, 3 runs (18 atoms, 24 k-points): from 72 s (bands at 28 k-points) to 2.1 min (bands at 89 k-points) on 16 vCPUs (Intel Xeon), summing to 5.4 min.", "r²SCAN+SOC single point with band energies (18 atoms, 24 k-points, bands at 161 k-points): 11 min on 16 vCPUs (Intel Xeon).", "BoltzTraP2, band interpolation and Boltzmann transport, 3 runs (18 atoms, 28 bands): from 14 s (335 irreducible k-points) to 26 s (223 irreducible k-points) on 4 vCPUs (AMD EPYC), summing to 60 s.", "BoltzTraP2, band interpolation and search for valleys (18 atoms, 28 bands, 180 irreducible k-points): 3 s on 4 vCPUs (AMD EPYC).", "Together these used 4.5 vCPU-hours."]}}